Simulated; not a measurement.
{"formula": "RbMoO3(IO3)", "space_group": "Pna2_1", "property": "band gap", "method": {"name": "HSE06, without phonons or spin–orbit coupling, but for the values that name the coupling", "program": "dft", "known_error": "In our tests on 25 oxides of early transition metals to which it gave 2 to 4 eV, HSE06 missed the measured gap, mostly an edge of absorption, by 0.4 eV on average, and was usually too wide."}, "notes": ["The change that spin–orbit coupling makes to the gap is from HSE06 made self-consistent with it.", "Coordinates of k are in the reciprocal axes of the conventional cell."], "values": {"band_gap_eV": 3.76, "gap_type": "direct", "valence_top_at": "Γ", "conduction_bottom_at": "Γ", "least_direct_gap_eV": 3.76, "band_gap_with_spin_orbit_eV": 3.75, "least_direct_gap_with_spin_orbit_eV": 3.75}, "measured": ["Measured: band gap 3.1 eV (approximate)."], "structure": {"cell": {"a": 7.744, "b": 10.315, "c": 7.38}, "sites": [["Rb", "4a", 0.0198, 0.1193, 0], ["Mo", "4a", 0.0073, 0.4697, 0.2326], ["I", "4a", 0.2219, 0.7407, 0.0678], ["O", "4a", 0.0611, 0.5183, 0.9744], ["O", "4a", 0.0717, 0.1556, 0.5623], ["O", "4a", 0.1319, 0.6516, 0.6687], ["O", "4a", 0.1359, 0.6596, 0.2705], ["O", "4a", 0.2016, 0.3916, 0.2653], ["O", "4a", 0.2193, 0.39, 0.684]], "relaxed_in": "r²SCAN", "starting_structure": "a measured one from the Crystallography Open Database"}, "ground_state": {"method": "r²SCAN", "program": "dft", "energy_above_hull_meV_per_atom": 0, "band_gap_eV": 2.83, "band_gap_with_spin_orbit_eV": 2.83, "magnetic_order": "none"}, "notes_on_the_results": {"notes": ["The valence bands are as high at a point near k = (0, 0.22, 0), to within 0.01 eV."]}, "run_times": {"this_property": ["HSE06 single point with band energies (36 atoms, 3×3×3 k-mesh, bands at 8 k-points): 61 s on 32 vCPUs (AMD EPYC).", "HSE06 single point with band energies (36 atoms, 8 k-points, bands at 1 k-point): 33 s on 16 vCPUs (AMD EPYC).", "HSE06+SOC single point with band energies (36 atoms, 8 k-points, bands at 1 k-point): 2.8 min on 32 vCPUs (AMD EPYC).", "Together these used 2.2 vCPU-hours."]}}